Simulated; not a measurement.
{"formula": "C13H13F3N2O4S", "space_group": "P-1", "property": "Bader charges", "method": {"name": "r²SCAN+rVV10, with Bader's analysis of the density", "program": "our DFT code", "known_error": "In our tests on over 100 crystals, our DFT code's and VASP's mean charges of an element differed by 0.01 e in the median, and by about 0.3 e at most, in perchlorates, where our DFT code's match a calculation with all the electrons."}, "notes": ["Sites are numbered by element in the order of the structure's list, and are given only where an element's atoms differ by 0.05 e or more.", "A Bader charge is not an oxidation state: in a salt it's usually smaller, and in an alloy it also counts how the atoms share the space.", "Our own script averages the atoms' charges, and gives any maximum of the density on a bond between two like atoms of a non-metal or metalloid to those atoms.", "The remaining notes are on the crystal's structure and ground state.", "In a crystal of molecules, the gap in r²SCAN+rVV10 was typically 35 to 45% narrower than by G₀W₀ in our tests."], "values": {"mean_charges_e": {"C": 0.4, "H": 0.1, "O": -1.34, "N": -1.31, "S": 3.52, "F": -0.68}, "charges_of_unlike_sites_e": {"C1": -0.04, "C2": 1.0, "C3": 0.43, "C4": -0.03, "C5": -0.04, "C6": 0.3, "C7": 0.32, "C8": -0.02, "C9": 1.08, "C10": -0.03, "C11": 0.43, "C12": -0.02, "C13": 1.78, "H1": 0.1, "H2": 0.09, "H3": 0.06, "H4": 0.21, "H5": 0.1, "H6": 0.11, "H7": 0.07, "H8": 0.09, "H9": 0.09, "H10": 0.2, "H11": 0.1, "H12": 0.06, "H13": 0.07, "O1": -1.4, "O2": -1.15, "O3": -1.4, "O4": -1.4}, "mean_basin_volumes_Å3": {"C": 9.4, "H": 5.9, "O": 17.8, "N": 10.8, "S": 4.7, "F": 14.5}}, "structure": {"cell": {"a": 6.142, "b": 8.673, "c": 13.71, "alpha": 79.62, "beta": 89.44, "gamma": 74.73}, "sites": [["C", "2i", 0.0425, 0.1972, 0.103], ["C", "2i", 0.0389, 0.7158, 0.2795], ["C", "2i", 0.0913, 0.3083, 0.569], ["C", "2i", 0.0974, 0.7705, 0.0937], ["C", "2i", 0.1306, 0.1628, 0.9353], ["C", "2i", 0.163, 0.4638, 0.7889], ["C", "2i", 0.1949, 0.8489, 0.4018], ["C", "2i", 0.1994, 0.1458, 0.0337], ["C", "2i", 0.1803, 0.7572, 0.1961], ["C", "2i", 0.1851, 0.7366, 0.9258], ["C", "2i", 0.1914, 0.3918, 0.622], ["C", "2i", 0.2551, 0.7218, 0.0235], ["C", "2i", 0.4016, 0.8811, 0.6712], ["H", "2i", 0.0185, 0.4958, 0.8344], ["H", "2i", 0.0979, 0.1864, 0.1793], ["H", "2i", 0.1253, 0.8888, 0.469], ["H", "2i", 0.1119, 0.2885, 0.4935], ["H", "2i", 0.1978, 0.5734, 0.7482], ["H", "2i", 0.1955, 0.9534, 0.3449], ["H", "2i", 0.2529, 0.1226, 0.8813], ["H", "2i", 0.3118, 0.3896, 0.8332], ["H", "2i", 0.309, 0.6965, 0.8725], ["H", "2i", 0.3102, 0.4632, 0.6015], ["H", "2i", 0.3659, 0.7714, 0.4179], ["H", "2i", 0.3754, 0.0921, 0.057], ["H", "2i", 0.4313, 0.6702, 0.0468], ["O", "2i", 0.1766, 0.2542, 0.3471], ["O", "2i", 0.3616, 0.781, 0.2152], ["O", "2i", 0.3824, 0.3961, 0.2234], ["O", "2i", 0.4509, 0.3842, 0.401], ["N", "2i", 0.0511, 0.7558, 0.3698], ["N", "2i", 0.1096, 0.3758, 0.715], ["S", "2i", 0.3771, 0.311, 0.3244], ["F", "2i", 0.1979, 0.8542, 0.6869], ["F", "2i", 0.3904, 0.9777, 0.5822], ["F", "2i", 0.443, 0.9627, 0.7401]], "relaxed_in": "r²SCAN+rVV10", "starting_structure": "a measured one from the Crystallography Open Database"}, "ground_state": {"method": "r²SCAN+rVV10", "program": "our DFT code", "energy_above_hull_meV_per_atom": 283, "magnetic_order": "none"}, "notes_on_the_results": {"notes": ["The remaining notes are on the crystal's structure and ground state.", "Its volume ends 8% smaller than in the measured structure from which it began. The calculation leaves out thermal and zero-point expansion."]}, "run_times": {"this_property": ["Our DFT code, r²SCAN+rVV10 single point with Bader charges (72 atoms, 64 k-points): 74 s on 16 vCPUs (Intel Xeon)."]}}